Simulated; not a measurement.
{"formula": "Na2LiNpS4", "space_group": "P2/m", "property": "electric field gradients and quadrupole couplings", "method": {"name": "r²SCAN", "program": "dft", "known_error": "In our tests on 74 crystals, none a known magnet or with a U, 83 quadrupole couplings lay typically 10% from the measured ones, but small ones can be far off, and in four salts with nearly degenerate d orbitals Fe's Mössbauer splittings were mostly 1.6 to 3 times too large."}, "notes": ["The gradients are for atoms at rest. Vzz is the tensor's principal value of largest size. A coupling is the size of eQVzz/h, for the isotope's tabulated quadrupole moment Q (Stone, IAEA, INDC(NDS)-0833, 2021). A site's number counts its element's sites in the structure's order.", "Spin–orbit coupling is left out, which can move the gradients at and beside Np. In our tests it moved some heavy elements' by next to nothing, and Bi's in Bi₂Se₃ by over half.", "The gradients are those of the magnetic state, whose order, uneven filling of the orbitals or slight distortion can give a site a gradient or an asymmetry that the structure's symmetry forbids. Where it makes a site's atoms differ, the largest is given. An NQR line leaves out the hyperfine field of that order, which would split it.", "The remaining notes are on the crystal's structure and ground state.", "A partly filled 5f shell has several states in r²SCAN, and a calculation can end in one that is up to 0.1 eV per atom above the lowest, with another gap and another ranking of the magnetic orders.", "The ground state's moments on neptunium are the spins alone, without the orbital moments that spin–orbit coupling brings. The real moments on neptunium, and their order, may be quite different, or they may vanish.", "r²SCAN puts the filled 5f levels of neptunium too high and the empty ones too low, so the real gap may be much wider than r²SCAN's.", "r²SCAN can choose the wrong magnetic order, or give one to a crystal that really has none."], "structure": {"cell": {"a": 6.562, "b": 3.98, "c": 6.846, "beta": 107.88}, "sites": [["Na", "1a", 0, 0, 0], ["Na", "1e", 0.5, 0.5, 0], ["Li", "1f", 0, 0.5, 0.5], ["Np", "1g", 0.5, 0, 0.5], ["S", "2m", 0.2588, 0, 0.7202], ["S", "2n", 0.2599, 0.5, 0.2771]], "relaxed_in": "r²SCAN", "starting_structure": "a calculated one from the Alexandria database"}, "values": {"sites": {"Na1": {"Vzz_1e21_V_per_m2": -0.24, "asymmetry": 0.76, "Vzz_axis": "at 48° to its shortest bond (to S)", "isotope": "23Na", "quadrupole_coupling_size_MHz": 0.603, "highest_NQR_line_MHz": 0.329}, "Na2": {"Vzz_1e21_V_per_m2": -0.45, "asymmetry": 0.27, "Vzz_axis": "along c", "isotope": "23Na", "quadrupole_coupling_size_MHz": 1.14, "highest_NQR_line_MHz": 0.577}, "Li": {"Vzz_1e21_V_per_m2": -0.04, "asymmetry": 0.56, "isotope": "7Li", "quadrupole_coupling_size_MHz": 0.038, "highest_NQR_line_MHz": 0.02}, "Np": {"Vzz_1e21_V_per_m2": null}, "S1": {"Vzz_1e21_V_per_m2": 1.91, "asymmetry": 0.15, "isotope": "33S", "quadrupole_coupling_size_MHz": 3.2, "highest_NQR_line_MHz": 1.61}, "S2": {"Vzz_1e21_V_per_m2": -1.82, "asymmetry": 0.04, "isotope": "33S", "quadrupole_coupling_size_MHz": 3.06, "highest_NQR_line_MHz": 1.53}}}, "ground_state": {"method": "r²SCAN", "program": "dft", "energy_above_hull_meV_per_atom": 71, "magnetic_order": "antiferromagnetic"}, "notes_on_the_results": {"notes": ["In 10²¹ V/m², Vzz comes out as +10.4 (asymmetry 0.77) at Np. That isn't given as a value, since the f shell may be partly filled, and this calculation can't be relied on for which of its orbitals are filled."]}, "run_times": {"this_property": ["r²SCAN single point with electric field gradients (16 atoms, 120 k-points, spin-polarised): 44 s on 16 vCPUs (Intel Xeon)."]}}